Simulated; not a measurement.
{"formula": "BaCaCuO3", "space_group": "C2/m", "property": "phonon spectrum", "method": {"name": "harmonic phonons by finite displacements in r²SCAN", "program": "The DFT code for the forces and phonopy 4.13 for the interpolation, with our own scripts for the force constants and sums", "known_error": "In our tests of r²SCAN on magnetic insulators, mostly with a U, the highest optical frequency at Γ, without any longitudinal shift, was typically 1% from the measured one and at worst 35% (17 crystals), and the entropy, which lacks the spins' part, up to 22% too low (4)."}, "notes": ["The force constants are from frozen waves at 8 distinct wavevectors, on a superlattice that is at least 7 Å across.", "Its magnetic state has less symmetry than its space group, as has any distortion that comes with it, which can split modes, and where it makes two kinds of one named point, the softer is listed.", "The LO–TO splitting is from Born charges and ε∞ found by perturbation theory with PBEsol+U, on the crystal as relaxed in PBEsol+U, with a U of 7 eV on Cu, so the longitudinal modes and the highest frequency are less sure than the rest.", "The optical frequencies at Γ are without the shift of the longitudinal modes.", "On a superlattice under 10 Å across the displacements may be off by 5% or more, since it has few of the long waves on which they rest.", "The sums over the modes are given whether or not the crystal survives to each temperature, and leave out anharmonicity, thermal expansion and the spins' part.", "An instability between the calculated wavevectors could be missed, as could a weak one to a uniform strain.", "The Debye temperature is that of a Debye spectrum with the same mean frequency, and can lie far from the usual one, which rests on the sound waves.", "The dispersion's lines are in the reciprocal axes of the conventional cell, and run from Γ up to the wave that doubles the primitive cell. A point with * is interpolated, which is least sure for the lowest branches, and can make a real mode imaginary. At ζ = 0 the longitudinal modes have their shift for that direction. On a superlattice under 10 Å across, a low mode with * can be off by half or more, as one was in our test of HfVGe. The moments make some equivalent directions unlike. Each line is only one of those, and its indices don't say which.", "Wavevectors q are in the reciprocal axes of the conventional cell.", "The remaining notes are on the crystal's structure and ground state.", "r²SCAN can choose the wrong magnetic order, or give one to a crystal that really has none."], "caution": "The crystal's structure or ground state is in some doubt; see the notes after the results.", "values": {"has_imaginary_modes": false, "highest_frequency_cm-1": 568, "optical_frequencies_at_gamma_cm-1": [84, 102, 107, 109, 133, 135, 146, 154, 159, 167, 180, 182, 198, 219, 244, 257, 259, 295, 304, 307, 312, 318, 339, 343, 370, 387, 396, 435, 475, 485, 497, 527, 531], "highest_longitudinal_frequency_at_gamma_cm-1": 568, "frequencies_at_zone_boundary_cm-1": {"q = (0, 0, 1/2)": [55, 65, 70, 73, 94, 108, 110, 131, 140, 156, 163, 166, 173, 182, 209, 230, 233, 250, 253, 262, 287, 297, 298, 309, 328, 330, 377, 381, 400, 423, 441, 478, 499, 505, 525, 533], "q = (1, 0, 0)": [65, 72, 73, 77, 110, 113, 119, 129, 141, 146, 150, 153, 155, 170, 187, 207, 210, 241, 254, 265, 284, 303, 307, 310, 329, 337, 340, 369, 386, 407, 460, 475, 527, 532, 542, 549], "q = (1, 0, 1/2)": [68, 72, 88, 90, 101, 115, 122, 138, 149, 150, 150, 165, 167, 185, 195, 222, 240, 242, 252, 278, 294, 296, 297, 300, 327, 338, 339, 362, 390, 397, 476, 485, 517, 526, 533, 533], "q = (1/2, 1/2, 0)": [78, 94, 95, 111, 112, 128, 143, 160, 161, 174, 189, 195, 203, 206, 209, 219, 223, 237, 242, 249, 259, 260, 283, 297, 305, 322, 348, 364, 365, 394, 396, 455, 465, 480, 504, 511], "q = (1/2, 1/2, 1/2)": [91, 100, 102, 111, 119, 125, 150, 152, 161, 173, 180, 186, 193, 204, 211, 219, 231, 239, 240, 251, 259, 263, 281, 299, 311, 314, 347, 354, 386, 391, 424, 431, 471, 475, 501, 508]}, "dispersion_cm-1": {"(ζ, 0, 0)": {"ζ = 0": [0, 0, 0, 84, 102, 107, 109, 133, 139, 147, 154, 159, 167, 180, 182, 198, 236, 244, 257, 270, 295, 304, 307, 312, 318, 339, 343, 370, 387, 416, 453, 475, 497, 527, 531, 569], "ζ = 1/2*": [35, 45, 76, 82, 95, 110, 115, 134, 134, 146, 148, 158, 162, 172, 185, 206, 227, 244, 256, 266, 289, 303, 311, 311, 324, 333, 338, 370, 387, 411, 464, 472, 512, 527, 532, 564], "ζ = 1": [65, 72, 73, 77, 110, 113, 119, 129, 141, 146, 150, 153, 155, 170, 187, 207, 210, 241, 254, 265, 284, 303, 307, 310, 329, 337, 340, 369, 386, 407, 460, 475, 527, 532, 542, 549]}, "(0, ζ, 0)": {"ζ = 0": [0, 0, 0, 84, 102, 109, 109, 133, 135, 146, 154, 159, 167, 180, 198, 204, 219, 244, 257, 259, 295, 304, 307, 313, 339, 343, 364, 370, 387, 396, 435, 475, 485, 497, 527, 561], "ζ = 1/2*": [79, 93, 95, 109, 120, 120, 142, 157, 162, 185, 190, 192, 196, 206, 209, 218, 223, 236, 244, 251, 257, 263, 285, 288, 311, 330, 351, 351, 356, 396, 421, 435, 461, 486, 507, 509], "ζ = 1": [65, 72, 73, 77, 110, 113, 119, 129, 141, 146, 150, 153, 155, 170, 187, 207, 210, 241, 254, 265, 284, 303, 307, 310, 329, 337, 340, 369, 386, 407, 460, 475, 527, 532, 542, 549]}, "(0, 0, ζ)": {"ζ = 0": [0, 0, 0, 84, 102, 107, 109, 133, 135, 154, 159, 167, 178, 180, 182, 214, 221, 244, 257, 259, 295, 307, 312, 318, 333, 339, 370, 383, 387, 426, 449, 475, 497, 502, 527, 531], "ζ = 1/4*": [33, 35, 64, 82, 95, 99, 109, 137, 138, 155, 161, 167, 175, 182, 203, 219, 225, 242, 254, 257, 296, 302, 311, 315, 321, 336, 374, 382, 394, 425, 444, 477, 498, 503, 526, 532], "ζ = 1/2": [55, 65, 70, 73, 94, 108, 110, 131, 140, 156, 163, 166, 173, 182, 209, 230, 233, 250, 253, 262, 287, 297, 298, 309, 328, 330, 377, 381, 400, 423, 441, 478, 499, 505, 525, 533]}}, "density_of_states": {"bin_width_cm-1": 40, "percent_of_modes": [0, 3, 13, 11, 11, 11, 11, 9, 6, 7, 5, 5, 5, 4, 0]}, "mean_frequency_cm-1": 263, "mean_frequency_by_element_cm-1": {"Ba": 114, "Ca": 209, "Cu": 221, "O": 344}, "debye_temperature_of_the_mean_frequency_K": 504, "widest_gap_cm-1": 0, "zero_point_energy_meV_per_atom": 48.9, "vibrational_free_energy_meV_per_atom": {"50 K": 49, "100 K": 47, "200 K": 35, "298 K": 13, "600 K": -91, "1000 K": -287}, "vibrational_entropy_J_per_K_mol_atoms": {"50 K": 1.6, "100 K": 6.5, "200 K": 16.6, "298 K": 24.6, "600 K": 40.6, "1000 K": 53.0}, "isochoric_heat_capacity_J_per_K_mol_atoms": {"50 K": 3.9, "100 K": 10.6, "200 K": 18.3, "298 K": 21.4, "600 K": 24.0, "1000 K": 24.6}, "isochoric_specific_heat_at_298_K_J_per_g_K": 0.444, "mean_on_site_force_constant_N_per_m": {"Ba": 122, "Ca": 113, "Cu": 228, "O": 125}, "rms_displacement_along_one_axis_at_298_K_Å": {"Ba": 0.078, "Ca": 0.082, "Cu": 0.072, "O": 0.089}, "rms_displacement_along_one_axis_at_0_K_Å": {"Ba": 0.035, "Ca": 0.048, "Cu": 0.039, "O": 0.06}, "rms_displacement_by_axis_at_298_K_Å": {"Ba": {"a": 0.073, "b": 0.081, "c": 0.08}, "Ca": {"a": 0.076, "b": 0.088, "c": 0.081}, "Cu": {"a": 0.067, "b": 0.065, "c": 0.083}, "O": {"a": 0.08, "b": 0.084, "c": 0.103}}}, "structure": {"cell": {"a": 12.998, "b": 3.91, "c": 7.148, "beta": 105.47}, "sites": [["Ba", "4i", 0.1447, 0, 0.0771], ["Ca", "4i", 0.1484, 0, 0.5685], ["Cu", "4i", 0.498, 0, 0.7137], ["O", "4i", 0.001, 0, 0.2859], ["O", "4i", 0.3418, 0, 0.6483], ["O", "4i", 0.3481, 0, 0.2024]], "relaxed_in": "r²SCAN", "starting_structure": "a calculated one from the Alexandria database"}, "ground_state": {"method": "r²SCAN", "program": "dft", "energy_above_hull_meV_per_atom": 39, "magnetic_order": "antiferromagnetic"}, "notes_on_the_results": {"notes": ["The zone's boundary is listed only where a wave doubles the cell. The softest mode there has 80% of its kinetic energy on Ba and 11% on Cu, and moves the atoms mostly along b. Ba moves furthest.", "The spectrum has no gap wider than 6 cm⁻¹.", "The forces are those of its calculated antiferromagnetic order at 0 K.", "The remaining notes are on the crystal's structure and ground state.", "Without a U, the gap in r²SCAN of a compound with moments on an open d shell can be several times too narrow."]}, "run_times": {"this_property": ["r²SCAN single point, 163 runs (spin-polarised): from 13 s (24 atoms, 64 k-points) to 57 s (48 atoms, 32 k-points) on 16 vCPUs (AMD EPYC), summing to 92 min.", "PBEsol+U single point, 3 runs (24 atoms, spin-polarised): from 12 s (36 k-points) to 23 s (120 k-points) on 16 vCPUs (AMD EPYC), summing to 48 s.", "PBEsol+U single point, 2 runs (24 atoms, 18 k-points, spin-polarised, light settings): 11 s each on 4 vCPUs (AMD EPYC).", "PBEsol+U search for the lowest filling of the orbitals, 2 runs (24 atoms, 12 k-points, spin-polarised, light settings): 10 to 20 s each on 4 vCPUs (AMD EPYC).", "PBEsol+U relaxation (24 atoms, 36 k-points, spin-polarised, 5 steps): 18 s on 16 vCPUs (AMD EPYC).", "PBEsol+U single point with band energies, 3 runs (24 atoms, 120 k-points, spin-polarised): from 24 s (bands at 15 k-points) to 42 s (bands at 75 k-points) on 16 vCPUs (AMD EPYC), summing to 94 s.", "PBEsol+U DFPT permittivity and Born charges with their ground state (24 atoms, 75 k-points, further k-points of its own for the field's response, spin-polarised): 3.3 min on 16 vCPUs (AMD EPYC).", "phonopy, phonon spectrum and thermal properties from given force constants (12 atoms): 8 s on 4 vCPUs (AMD EPYC).", "phonopy, phonon density of states from given force constants (12 atoms): 4 s on 4 vCPUs (AMD EPYC).", "phonopy, phonon dispersion from given force constants (12 atoms): 2 s on 4 vCPUs (AMD EPYC).", "Together these used 26 vCPU-hours."]}}